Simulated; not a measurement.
{"formula": "SrNi2P2", "space_group": "P4/nmm", "property": "optical response and colour of a metal", "method": {"name": "r²SCAN", "program": "dft", "known_error": "In our tests on 21 metals, its reflectance near 633 nm missed the measured one by 4 percentage points in the median, but by 19 to 28 in copper, TiN and AuAl₂, and in an earlier test by 38 in VN."}, "notes": ["The spectrum is that of independent particles, without local fields or spin–orbit coupling. The free electrons' damping isn't calculated, but taken as 0.1 eV. The transitions between bands are smeared by 0.1 eV, and their lifetimes, which would smooth peaks and dips, are left out.", "A reflectance is a flat surface's at normal incidence, and the colour is that of its mirror reflection in daylight. They and ε are means over polarisations. The film is free-standing and has that mean ε, and the sunlight is AM1.5G. The sphere is far smaller than the wavelength, and a value for a range is a mean over photon energy. The dip is the lowest clear local minimum from 390 to 750 nm, and its place is only rough.", "The lowest plasmon is taken as the first energy at which ε₁ rises through zero with an ε₂ under 2, or under 5 if that zero is sharp. The strongest peak of energy loss can lie far higher. Over 8 eV ε₁ often grazes zero, so the plasmon can be many eV wide, and another zero could have counted. Its energy hasn't been tested against measurement."], "caution": "The crystal's structure or ground state is in some doubt; see the notes after the results.", "values": {"unscreened_plasma_energy_of_free_electrons_eV": 4.27, "least_unscreened_plasma_energy_over_polarisations_eV": 2.81, "polarisation_of_plasmon_and_onset": "across c", "lowest_plasmon_eV": 16.56, "interband_onset_eV": null, "reflectance_percent": {"450 nm": 30, "550 nm": 40, "633 nm": 53, "650 nm": 54}, "permittivity_at_633_nm": {"ε1": -4.3, "ε2": 9.4}, "dip_in_reflectance": {"wavelength_nm": 430, "reflectance_percent": 27}, "interband_ε2": {"0.5 eV": 47, "0.75 eV": 34, "1 eV": 28, "1.25 eV": 19, "1.5 eV": 12, "2 eV": 8.5, "3 eV": 6.0, "5 eV": 8.9}, "plasmonic_quality_−ε1/ε2_at_633_nm": 0.46, "colour_CIELAB": {"L*": 71, "a*": 5, "b*": 14, "C*": 15}, "sunlight_absorbed_by_an_opaque_piece_percent": 44, "daylight_through_a_10_nm_film_percent": 48, "width_of_hyperbolic_range_eV": 0.0, "absorption_of_a_small_sphere_in_water_um2_per_um3": {"400 to 700 nm": 26, "700 to 1350 nm": 7.9}, "mean_interband_ε2_from_800_to_2500_nm": 26}, "structure": {"origin_choice": 2, "cell": {"a": 4.053, "c": 9.412}, "sites": [["Sr", "2c", 0.25, 0.25, 0.2521], ["Ni", "2a", 0.75, 0.25, 0], ["Ni", "2c", 0.25, 0.25, 0.6098], ["P", "2b", 0.75, 0.25, 0.5], ["P", "2c", 0.25, 0.25, 0.8754]], "relaxed_in": "r²SCAN", "starting_structure": "a calculated one from the Alexandria database"}, "ground_state": {"method": "r²SCAN", "program": "dft", "energy_above_hull_meV_per_atom": 63, "magnetic_order": "none"}, "notes_on_the_results": {"notes": ["The free electrons' plasma energy is 4.27 eV (4.8 across c and 2.8 along c). The plasmon is given for light polarised across c, where the crystal conducts best. That polarisation's ε₁ first rises through zero at 2.73 eV, but with an ε₂ of 7.1 that is too damped to count as a plasmon. The lowest zero that is sharp, or has little loss, is the plasmon at 16.56 eV.", "Up to 8 eV, the mean ε₂ of the transitions between bands has local peaks of 9.9 at 5.2 eV and 7.2 at 7.3 eV. For light polarised across c, the ε₂ of the transitions between bands is already over 1 at 0.3 eV, the lowest energy that is looked at, so no onset is given. A clear window, in which it stays under 1 just above the plasmon, is looked for only where the plasmon lies under 5 eV.", "At 633 nm, depending on the polarisation, it reflects 55% across c and 48% along c, a contrast of 7 points.", "Between 0.5 and 5 eV, a small sphere of it in water absorbs with its most prominent peak at 2.68 eV, where its cross-section for each volume is 30 μm² per μm³ and ε is −0.32 + 7.4i for the polarisation that absorbs most. By 5 eV that cross-section has risen further, to 39. The sphere's plasmon needs ε₁ near −3.5 and a small ε₂.", "From 5.70 eV to 6.32 eV, ε₁ is negative for one polarisation and positive for another, and that is the widest of several such stretches. But to count as hyperbolic it has to be larger in size than ε₂ in both, and no such range is 0.05 eV wide. Within that stretch it comes nearest at 5.92 eV, where ε is −0.61 + 6.8i across c and 0.50 + 5.0i along c.", "The remaining notes are on the crystal's structure and ground state.", "The crystal lies 63 meV per atom above another structure of this formula, one built by analogy with a form of SrFe₂P₂, in space group I4/mmm.", "Another structure of this formula, one from the Materials Project in space group Immm, lies 55 meV per atom below the crystal."]}, "run_times": {"this_property": ["r²SCAN single point with independent-particle optics (10 atoms, 384 k-points, 192-point k-mesh for the optics, 136 bands, k·p interpolation between the k-points): 56 s on 4 vCPUs (AMD EPYC)."]}}